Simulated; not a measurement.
{"formula": "SrMg3", "space_group": "R-3m", "property": "orbital make-up of the electronic states", "method": {"name": "r²SCAN, with Löwdin's projections of the states", "program": "our DFT code", "known_error": "In our tests on 61 crystals, our DFT code and VASP agreed within 0.05 eV on a centre and 1 point on a share nine times in ten, but another choice of orbitals often changes a share by 10 to 60% of itself, and typically moves a centre by 0.1 eV, or by 0.3 for an early metal's d and 0.7 for a metal's p."}, "notes": ["Our DFT code projects the states on free atoms' orbitals, made orthogonal by Löwdin's method, and our own script averages over energy, so counts and shares are approximate.", "Densities of states are of both spins, and are converged to about 5%, except beside narrow peaks and in dips. Those at the Fermi level are averaged over about 0.1 eV, so beside a steep edge they take in its tail.", "The empty d shell of Sr is projected on for the shares, and not for the counts.", "The d shell of Sr is wide enough to take in part of the neighbours' states, so its weight at the Fermi level can be too high."], "caution": "Some of these results are doubtful; see the notes after them.", "structure": {"cell": {"a": 6.352, "c": 30.552}, "sites": [["Sr", "3a", 0, 0, 0], ["Sr", "6c", 0, 0, 0.143], ["Mg", "3b", 0, 0, 0.5], ["Mg", "6c", 0, 0, 0.3336], ["Mg", "18h", 0.1659, 0.8341, 0.2513]], "relaxed_in": "r²SCAN", "starting_structure": "a calculated one from the Alexandria database"}, "values": {"states_at_the_fermi_level_per_eV_per_atom": 0.65, "mean_states_per_eV_per_atom_in_ranges_from_the_fermi_level": {"−1.5 to 0 eV": 0.52, "−0.3 to 0 eV": 0.66, "0 to 0.3 eV": 0.58, "0 to 1.5 eV": 0.54}, "shares_at_the_fermi_level_percent": {"Sr 4d": 42, "the rest": 58}, "states_at_the_fermi_level_per_eV_per_atom_of_its_element": {"Sr 4d": 1.08}}, "ground_state": {"method": "r²SCAN", "program": "our DFT code", "energy_above_hull_meV_per_atom": 11, "magnetic_order": "none"}, "notes_on_the_results": {"notes": ["This analysis names no shell of its elements.", "Within 1.5 eV of the Fermi level the density of states, per eV and atom and averaged over about 0.1 eV, is highest (0.69) at −0.05 eV. Within 1.5 eV of the Fermi level it is lowest (0.30) at −1.35 eV.", "The rest of the states lies in shells that aren't named, such as most elements' outer s, or in no orbital, as between the atoms. At the Fermi level it is so large that the named shells are a poor description. Most metals' empty p shells aren't projected on, so their neighbours' counts and shares take in part of that weight.", "The remaining notes are on the crystal's structure and ground state.", "The crystal's relaxation began in space group C2/m with 12 atoms in the primitive cell, and ended within 0.03 Å of the higher symmetry of space group R-3m."]}, "run_times": {"this_property": ["Our DFT code, r²SCAN single point with density of states (12 atoms, 196 k-points, 1,008-point k-mesh for the density of states): 49 s on 16 vCPUs (AMD EPYC)."]}}